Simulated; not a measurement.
{"fragment": "SiHOC(CH3)(CHC(CH3)(O))", "formula": "SiC5H8O2", "face": "Ru(10-11)", "about": "Part of a network of reactions for the thermal atomic layer deposition of Ru on itself. The slab was cut from the crystal at rev-vdW-DF2's lattice (a = 2.711, c = 4.276 Å), and is 6.5 Å thick, with its lowest 50% of atoms held. In rev-vdW-DF2 its surface energy is 10% above that of the lowest face that was tried, (0001). In rev-vdW-DF2's tests of this slab with Cl, CO and an adatom, a finer k-mesh than the energies' moved an energy of adsorption by up to 0.02 eV (1.0%), a wider cell (where the site was the same) by 0.008 eV (0.4%), and more held layers by 0.09 eV (4.8%), where the percentages are of those energies' mean size.", "method": "Plane-wave PAW DFT. rev-vdW-DF2 made the structures and vibrations, from starts that learned potentials proposed, and r²SCAN+rVV10, optB88-vdW and RPBE are single points on those structures. optB88-vdW is close kin to rev-vdW-DF2, so their agreement shows little, and RPBE has no dispersion, so it binds large fragments too weakly. A star marks what is adsorbed. Each fragment is alone in its cell on a clean face, where a film that grows is crowded and rough. Energies are electronic, with no zero-point energy unless they say so. The slab is Ru56, with its lowest 28 atoms held, in a cell of 0.93 nm² by 25 Å, with a dipole correction. Its k-mesh is 2×2 shifted for structures and 3×3 for energies, which are extrapolated from a Gaussian smearing of 0.2 eV. Each energy had a search for lower electronic states. rev-vdW-DF2's also tested for a magnet, and the other methods have spin only where it found one. Free molecules and solids were relaxed in rev-vdW-DF2 too, in cells and meshes of their own, and each method has one cutoff for them and the slab. Atoms count as bonded within 1.22 times the sum of their covalent radii plus 0.1 Å, and hollows of different stacking aren't told apart. Wavenumbers are with the slab held still, so by the reduced mass the stretch of a bond to one of its atoms is too low, by up to about half where that atom is much the lighter.", "search": "The learned potential PET-MAD relaxed 112 starts, which were made by docking it at random sites. It then tried 96 changes to the lowest. Another learned potential relaxed 144 more starts. DFT relaxed 7 of the proposed structures. Its state came from none of those searches' starts, but from a second search or a saddle's descent.", "known_errors": ["Against 9 binding energies of H, O and small molecules on Ru, Rh and Ir, derived from measurements, the mean absolute error was 0.33 eV (29% of the mean size) in rev-vdW-DF2, 0.49 (43%) in r²SCAN+rVV10, 0.33 (29%) in optB88-vdW and 0.29 (25%) in RPBE. In rev-vdW-DF2, all of them were too strong. RPBE's error is mostly that of NH₃ and two alkanes, which it binds too weakly or not at all. In rev-vdW-DF2, 7 differences between them of over 0.2 eV (0.61 on average) were 25% off, and 100% had the right sign. So rev-vdW-DF2 missed our pass mark (0.2 eV and 25%, with differences under 50% off and 85% right in sign). Trends between faces are barely tested. No measured case had a halogen, a precursor or a large ligand, or was on Mo or a compound.", "A random 75 early fragments were searched again, about three times as hard and from another seed. In rev-vdW-DF2 that found a state over 0.1 eV lower (3% of a mean formation energy) in 6 of them, by at most 0.8 eV. The larger ones among them had had about 50 to 65 starts on PET-MAD, where later ones have 112."], "first_starts_that_became_something_else_on_PET-MAD": {"cyclo[C(CH3)(CHC(CH3)(O))OSi]* + H*": 21, "SiOC(CH3)(CHC(CH3)(O))* + H*": 15, "acac* + SiH*": 12, "cyclo[C(CH3)(CHC(CH3)(O))OSiH]*": 6, "others": 11}, "formation_energy_eV": {"reaction": "5 CH4(g) + 2 H2O(g) + SiH4(g) → SiHOC(CH3)(CHC(CH3)(O))* + 10 H2(g)", "rev-vdW-DF2": 1.43, "r²SCAN+rVV10": 1.65, "optB88-vdW": 1.46, "RPBE": 4.46, "range": "3.03 eV, 135% of their mean size (0.22 eV without RPBE)", "signs": "agree"}, "in_rev-vdW-DF2": {"bonded": "C to 1 Ru (×3); O to 2 Ru; Si to 2 Ru", "bonds_to_the_slab_Å": {"C5–Ru(s)": [2.17], "O6–Ru(s)": [2.11, 2.14], "C7–Ru(s)": [2.19], "C9–Ru(s)": [2.21], "Si15–Ru(s)": [2.38, 2.4]}, "own_bonds_Å": {"C1–C5": 1.51, "C5–O6": 1.36, "C5–C7": 1.47, "C7–C9": 1.44, "C9–C10": 1.51, "C9–O14": 1.4, "O14–Si15": 1.71, "Si15–H16": 1.51}, "bader_charge_e": -0.31, "bader_charges_e": {"C1": 0.03, "C5": 0.47, "O6": -1.01, "C7": -0.13, "C9": 0.43, "C10": 0.01, "O14": -1.31, "Si15": 1.67}, "work_function_eV": {"clean": 5.2, "with_it": 4.56}, "d_band_centre_of_the_bonded_atoms_when_clean_eV": -1.38, "largest_move_of_a_slab_atom_Å": 0.17, "wavenumbers_cm-1": "62 95 115 155 168 177 195 218 221 261 315 320 332 364 390 453 456 492 525 575 668 746 755 831 876 956 978 989 999 1091 1180 1192 1230 1339 1344 1378 1382 1415 1424 1440 2041 2767 2911 2914 2924 3005 3009 3063", "poses_and_their_eV_above_it_on_the_structures_mesh": [["C to 1 Ru (×3); O to 2 Ru; Si to 2 Ru", 0.0], ["O to 2 Ru; C to 2 Ru; C to 1 Ru; Si to 3 Ru", 0.13], ["C to 1 Ru (×3); O to 2 Ru; Si to 3 Ru", 0.25], ["C to 1 Ru (×3); O to 1 Ru (×2); Si to 4 Ru", 0.36]], "structure_Å": "C1 0.00 0.00 3.25; H2 0.63 0.08 4.16; H3 -0.94 0.54 3.44; H4 -0.21 -1.06 3.06; C5 0.75 0.60 2.09; O6 1.69 -0.23 1.56; C7 1.03 2.04 2.03; H8 2.10 2.31 2.15; C9 0.08 3.08 2.29; C10 0.54 4.43 2.78; H11 -0.08 5.25 2.34; H12 0.39 4.50 3.87; H13 1.60 4.61 2.55; O14 -1.20 2.78 2.76; Si15 -2.47 2.69 1.63; H16 -3.61 2.56 2.61; Ru(s) 0.14 -0.09 0.13; Ru(s) 2.85 -0.05 -0.22; Ru(s) 0.25 2.74 0.12; Ru(s) -2.08 4.02 -0.30; Ru(s) -2.05 1.32 -0.28"}, "doubts": ["Some of these results are doubtful; see the notes after them."], "notes_on_the_results": {"doubts": ["In DFT 3 of its 7 starts didn't stay whole, and the lowest of those became SiOC(CH3)(CHC(CH3)(O))* + H*, so this minimum may be a high and short-lived one, whose energy is no guide to how strongly the face binds it."]}, "run_times": ["a search for a fragment's poses with the learned potential PET-MAD (72 atoms): 832 s on 16 vCPUs (Intel Xeon).", "relaxations with a learned potential, and not DFT (72 atoms): 31 s on one shared H100.", "rev-vdW-DF2 relaxation of a slab, 8 runs (56 to 72 atoms): 27 to 265 s each on 16 vCPUs (AMD EPYC, Intel Xeon).", "rev-vdW-DF2 single point on a slab, with a search for lower electronic states, 3 runs (56 to 72 atoms): 19 to 512 s each on 16 vCPUs (AMD EPYC, Intel Xeon).", "r²SCAN+rVV10 single point on a slab, with a search for lower electronic states, 2 runs (56 to 72 atoms): 107 to 171 s each on 16 vCPUs (AMD EPYC).", "optB88-vdW single point on a slab, with a search for lower electronic states, 2 runs (56 to 72 atoms): 68 to 79 s each on 16 vCPUs (Intel Xeon).", "RPBE single point on a slab, with a search for lower electronic states, 2 runs (56 to 72 atoms): 29 to 33 s each on 16 vCPUs (AMD EPYC).", "rev-vdW-DF2 force constants of an adsorbate by finite differences in the DFT code, 3 runs (72 atoms): 412 to 1,336 s each on 16 vCPUs (AMD EPYC, Intel Xeon)."]}